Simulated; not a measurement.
{"formula": "NiFe2O4", "space_group": "Imma", "property": "the optical frequencies, with the atoms that move in each", "method": {"name": "lattice dynamics at Γ, starting from the crystal as relaxed in LDA", "program": "our DFT code", "run_in": "LDA", "as_run": ["Our DFT code calculated the vibrations at Γ by perturbation theory in LDA, for the relaxed crystal, in its magnetic order."], "in_general": "The harmonic frequencies at the zone centre of the primitive cell are calculated in the ground state's own method and magnetic order, for a metal or an insulator. They leave out the longitudinal shift, anharmonicity and the rest of the zone, so they can't show that a crystal is stable. Against 15 or more crystals' measurements, r²SCAN's and HSE06's highest frequency was typically 2 or 3% off, more if soft. Our DFT code gives the force constants, or VASP the forces on displaced atoms, from which our own scripts take them. The scripts impose the crystal's symmetry and the acoustic sum rule, and find the modes.", "caveats": ["The ground state's runs didn't search the filling of the open d or f shell, so a state of lower energy, perhaps with a gap, may have been missed.", "The real crystal is a cubic inverse spinel, with Ni and Fe mixed on the octahedral sites. This is an ordered model of it, in Imma, whose a and b axes lie at 45° to the cube's."]}, "notes": ["Our DFT code calculated the vibrations at Γ by perturbation theory in LDA, for the relaxed crystal, in its magnetic order."], "structure": {"cell": {"a": 5.581, "b": 5.667, "c": 8.065}, "sites": [["Ni", "4a", 0, 0, 0], ["Fe", "4c", 0.25, 0.25, 0.25], ["Fe", "4e", 0, 0.25, 0.6181], ["O", "8h", 0, 0.0226, 0.244], ["O", "8i", 0.2348, 0.25, 0.0159]], "relaxed_in": "LDA", "starting_structure": "a calculated one from the Materials Project"}, "values": {"lowest_optical_vibration_at_Γ_in_cm⁻¹": 124, "highest_vibration_at_Γ_without_the_longitudinal_shift_in_cm⁻¹": 652}, "notes_on_the_results": {"notes": ["Optical vibrations at Γ in cm⁻¹, each with the element that has the largest share of its kinetic energy: 124 (64% Fe), 191 (85% Fe), 194 (79% Fe), 195 (80% Fe), 195 (70% Ni), 199 (57% Ni), 205 (48% Fe), 208 (50% Fe), 229 (79% Fe), 282 (49% Ni), 309 (59% Fe), 312 (62% Fe), 323 (93% O), 332 (54% Fe), 342 (100% O), 355 (52% Fe), 374 (65% Ni), 380 (93% O), 389 (97% O), 423 (98% O), 431 (100% O), 448 (81% O), 448 (80% O), 467 (96% O), 473 (72% O), 476 (85% O), 492 (69% O), 494 (92% O), 494 (94% O), 500 (94% O), 505 (73% O), 533 (65% O), 554 (91% O), 565 (81% O), 569 (83% O), 592 (91% O), 603 (85% O), 629 (99% O), 652 (94% O).", "Each element's frequency in cm⁻¹, if one of its atoms moved in every primitive cell, all in step, with the other atoms held, as a root mean square over sites and directions: Ni 293, Fe 307 and O 470. The root mean square of all the frequencies at Γ, with the three acoustic ones as zero, is 407 cm⁻¹."]}, "run_times": {"this_calculation": ["Our DFT code, LDA DFPT Γ-point phonons with their ground state (14 atoms, 9×9×9 k-mesh, spin-polarised): 1.9 h on 16 vCPUs (AMD EPYC)."]}}